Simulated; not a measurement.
{"formula": "Ni3Te4", "space_group": "Fd-3m", "property": "Bader charges", "method": {"name": "r²SCAN, with Bader's analysis of the density", "program": "our DFT code", "known_error": "In our tests on over 100 crystals, our DFT code's and VASP's mean charges of an element differed by 0.01 e in the median, and by about 0.3 e at most, in perchlorates, where our DFT code's match a calculation with all the electrons."}, "notes": ["Sites are numbered by element in the order of the structure's list, and are given only where an element's atoms differ by 0.05 e or more.", "A Bader charge is not an oxidation state: in a salt it's usually smaller, and in an alloy it also counts how the atoms share the space.", "Our own script averages the atoms' charges, and gives any maximum of the density on a bond between two like atoms of a non-metal or metalloid to those atoms.", "Electrons between the atoms, as in an electride, count as an atom's unless the density has a maximum there.", "The values leave out spin–orbit coupling."], "caution": "The crystal's structure or ground state is in some doubt; see the notes after the results.", "values": {"mean_charges_e": {"Ni": 0.08, "Te": -0.06}, "charges_of_unlike_sites_e": {"Ni1": 0.02, "Ni2": 0.11}, "mean_basin_volumes_Å3": {"Ni": 13.6, "Te": 27.7}}, "structure": {"origin_choice": 2, "cell": {"a": 10.664}, "sites": [["Ni", "8a", 0.125, 0.125, 0.125], ["Ni", "16d", 0.5, 0.5, 0.5], ["Te", "32e", 0.2582, 0.2582, 0.2582]], "relaxed_in": "r²SCAN", "starting_structure": "a calculated one from the Open Quantum Materials Database"}, "ground_state": {"method": "r²SCAN", "program": "our DFT code", "energy_above_hull_meV_per_atom": 0, "magnetic_order": "ferromagnetic", "kind_of_order_is_decided_in_this_method": false}, "notes_on_the_results": {"notes": ["The remaining notes are on the crystal's structure and ground state.", "The magnetic order is undecided, since the lowest states are too close to rank with confidence. DFT often gives a metal weak moments that the real one lacks, so this one's may not be real."]}, "run_times": {"this_property": ["Our DFT code, r²SCAN single point with Bader charges (14 atoms, 7×7×7 k-mesh, spin-polarised): 42 s on 16 vCPUs (AMD EPYC)."]}}